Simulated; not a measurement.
{"formula": "Ag2Au2Sb", "space_group": "P4/mbm", "property": "optical response and colour of a metal", "method": {"name": "r²SCAN", "program": "dft", "known_error": "In our tests on 21 metals, its reflectance near 633 nm missed the measured one by 4 percentage points in the median, but by 19 to 28 in copper, TiN and AuAl₂, and in an earlier test by 38 in VN."}, "notes": ["The spectrum is that of independent particles, without local fields or spin–orbit coupling. The free electrons' damping isn't calculated, but taken as 0.1 eV. The transitions between bands are smeared by 0.1 eV, and their lifetimes, which would smooth peaks and dips, are left out.", "A reflectance is a flat surface's at normal incidence, and the colour is that of its mirror reflection in daylight. They and ε are means over polarisations. The film is free-standing and has that mean ε, and the sunlight is AM1.5G. The sphere is far smaller than the wavelength, and a value for a range is a mean over photon energy.", "r²SCAN puts the filled d bands of Ag and Au too high, so any transitions from them begin too low, in a true metal by some tenths of an eV.", "The lowest plasmon is taken as the first energy at which ε₁ rises through zero with an ε₂ under 2, or under 5 if that zero is sharp. The strongest peak of energy loss can lie far higher. Over 8 eV ε₁ often grazes zero, so the plasmon can be many eV wide, and another zero could have counted. Its energy hasn't been tested against measurement."], "caution": "The crystal's structure or ground state is in some doubt; see the notes after the results.", "values": {"unscreened_plasma_energy_of_free_electrons_eV": 7.02, "least_unscreened_plasma_energy_over_polarisations_eV": 6.67, "polarisation_of_plasmon_and_onset": "along c", "lowest_plasmon_eV": 10.11, "interband_onset_eV": null, "reflectance_percent": {"450 nm": 66, "550 nm": 75, "633 nm": 75, "650 nm": 75}, "permittivity_at_633_nm": {"ε1": -18, "ε2": 18}, "interband_ε2": {"0.5 eV": 110, "0.75 eV": 34, "1 eV": 22, "1.25 eV": 23, "1.5 eV": 20, "2 eV": 17, "3 eV": 8.5, "5 eV": 4.2}, "plasmonic_quality_−ε1/ε2_at_633_nm": 1.0, "colour_CIELAB": {"L*": 89, "a*": -3, "b*": 6, "C*": 7}, "sunlight_absorbed_by_an_opaque_piece_percent": 23, "daylight_through_a_10_nm_film_percent": 24, "width_of_hyperbolic_range_eV": 0.0, "absorption_of_a_small_sphere_in_water_um2_per_um3": {"400 to 700 nm": 16, "700 to 1350 nm": 3.4}, "mean_interband_ε2_from_800_to_2500_nm": 34}, "structure": {"cell": {"a": 8.056, "c": 3.049}, "sites": [["Ag", "4g", 0.1249, 0.6249, 0], ["Au", "4h", 0.3287, 0.8287, 0.5], ["Sb", "2b", 0, 0, 0.5]], "relaxed_in": "r²SCAN", "starting_structure": "a calculated one from the Alexandria database"}, "ground_state": {"method": "r²SCAN", "program": "dft", "energy_above_hull_meV_per_atom": 98, "magnetic_order": "none"}, "notes_on_the_results": {"notes": ["The free electrons' plasma energy is 7.02 eV (6.7 across c and 7.7 along c). The plasmon is given for light polarised along c, where the crystal conducts best. With the transitions between bands, the lowest plasmon lies at 10.11 eV, where that polarisation's ε₁ rises through zero and ε₂, with the free electrons' part, is 1.8.", "For light polarised along c, the ε₂ of the transitions between bands is already over 1 at 0.3 eV, the lowest energy that is looked at, so no onset is given. A clear window, in which it stays under 1 just above the plasmon, is looked for only where the plasmon lies under 5 eV.", "At 633 nm, by axis, ε is −15 + 21i across c and −25 + 12i along c. Depending on the polarisation, it reflects 70% across c and 85% along c, a contrast of 15 points.", "The absorption of a small sphere of it in water has no strong, clear peak between 0.5 and 5 eV, but rises to 106 μm² per μm³ by 5 eV. The sphere's plasmon needs ε₁ near −3.5 and a small ε₂.", "The remaining notes are on the crystal's structure and ground state.", "The crystal's relaxation moved far from the starting structure."]}, "run_times": {"this_property": ["r²SCAN single point with independent-particle optics (10 atoms, 288 k-points, 144-point k-mesh for the optics, 151 bands, k·p interpolation between the k-points): 2.2 min on 4 vCPUs (Intel Xeon)."]}}